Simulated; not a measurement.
{"series": "infrared bands: on α-cristobalite SiO₂(101) with 4.9 single silanols per nm²: first SiMe₃(NMe₂) binds at O–H and loses NMe₂ as HNMe₂; and in this step SiH₂L₂ displaces the grafted silyl group, which leaves with L", "what_changes": "the ligand L", "about": "These values are gathered from the members' own records, and the series may have further members that aren't given here. A pair of members is compared in the methods that have both. The methods disagree on it if two put it in opposite orders, each by more than any stated margin, and it's otherwise too close to tell if one is within that margin. Signs are counted likewise. A percentage is null where the mean size is within the margin. Agreement between methods doesn't show that they're right.", "quantities": [{"quantity": "the harmonic wavenumber of the mean M–H stretch of MH₂, after the step, in cm⁻¹", "methods_and_checks": ["Plane-wave PAW DFT on slabs in VASP 6.6.1, with each method's force constants at its own minimum, for the atoms around the named group alone. In the quantity's name, M stands for an added group's central atom, A for one of the face's own atoms other than C, N, O or a chalcogen, and Hal for a halogen. A mean is over r²SCAN+rVV10's modes of that motion, by our code's assignment, whatever their phase or intensity, so neither it nor a highest mode need be where a member's band peaks. The other methods' modes are matched to those. Anharmonicity, which these values lack, lowers a stretch of H by about 4%, or more if it's hydrogen-bonded. Against 27 measured bands of groups on oxides and nitrides, mostly as powders or films, r²SCAN+rVV10's wavenumbers (with anharmonicity for stretches of H, and otherwise harmonic) are a median 1.5% off, or 27 cm⁻¹, with 11 too high. 25 are within 6%, and the worst is 9% off. Of 24 differences of 20 cm⁻¹ or more between like bands, 19 have the right sign, and their median error is 60%. 2 more measured bands couldn't be matched with a calculated one. 1 hadn't finished, and couldn't turn the verdict. That missed our marks, which were a median of 2.5%, nine in ten within 6%, four signs in five, and differences to 50%."], "members": [{"member": "Cl", "note": "Here it's the mean Si–H stretch of SiH₂ on Cl and O.", "r²SCAN+rVV10": 2268.0, "rev-vdW-DF2": 2200.0, "PBEsol": 2193.0}, {"member": "NEt₂", "note": "Here it's the mean Si–H stretch of SiH₂ on N and O.", "r²SCAN+rVV10": 2223.0, "rev-vdW-DF2": 2157.0, "PBEsol": 2159.0}], "agreement": {"margin": 10.0, "all methods": {"on_each_member's_sign": {"agree": 2, "disagree": 0}, "on_each_pair's_order": {"agree": 1, "disagree": 0}}, "rev-vdW-DF2 against r²SCAN+rVV10": {"on_each_member's_sign": {"agree": 2, "disagree": 0}, "on_each_pair's_order": {"agree": 1, "disagree": 0}, "mean_difference": -67.0, "mean_absolute_difference_as_percent_of_the_mean_size": 3.0, "mean_absolute_difference_in_changes_between_members_as_percent_of_their_mean_size": 4.4}, "PBEsol against r²SCAN+rVV10": {"on_each_member's_sign": {"agree": 2, "disagree": 0}, "on_each_pair's_order": {"agree": 1, "disagree": 0}, "mean_difference": -69.5, "mean_absolute_difference_as_percent_of_the_mean_size": 3.1, "mean_absolute_difference_in_changes_between_members_as_percent_of_their_mean_size": 24.4}}}, {"quantity": "the harmonic wavenumber of the highest heavy-atom stretch of OH on A, after the step, in cm⁻¹", "methods_and_checks": ["Plane-wave PAW DFT on slabs in VASP 6.6.1, with each method's force constants at its own minimum, for the atoms around the named group alone. In the quantity's name, M stands for an added group's central atom, A for one of the face's own atoms other than C, N, O or a chalcogen, and Hal for a halogen. A mean is over r²SCAN+rVV10's modes of that motion, by our code's assignment, whatever their phase or intensity, so neither it nor a highest mode need be where a member's band peaks. The other methods' modes are matched to those. Anharmonicity, which these values lack, lowers a stretch of H by about 4%, or more if it's hydrogen-bonded. Against 27 measured bands of groups on oxides and nitrides, mostly as powders or films, r²SCAN+rVV10's wavenumbers (with anharmonicity for stretches of H, and otherwise harmonic) are a median 1.5% off, or 27 cm⁻¹, with 11 too high. 25 are within 6%, and the worst is 9% off. Of 24 differences of 20 cm⁻¹ or more between like bands, 19 have the right sign, and their median error is 60%. 2 more measured bands couldn't be matched with a calculated one. 1 hadn't finished, and couldn't turn the verdict. That missed our marks, which were a median of 2.5%, nine in ten within 6%, four signs in five, and differences to 50%."], "members": [{"member": "Cl", "note": "Here it's the highest heavy-atom stretch of OH on Si.", "r²SCAN+rVV10": 959.0, "rev-vdW-DF2": 936.0, "PBEsol": 943.0}, {"member": "NEt₂", "note": "Here it's the highest heavy-atom stretch of OH on Si.", "r²SCAN+rVV10": 968.0, "rev-vdW-DF2": 936.0, "PBEsol": 954.0}], "agreement": {"margin": 10.0, "all methods": {"on_each_member's_sign": {"agree": 2, "disagree": 0}, "on_each_pair's_order": {"agree": 0, "disagree": 0, "too_close_to_tell": 1}}, "rev-vdW-DF2 against r²SCAN+rVV10": {"on_each_member's_sign": {"agree": 2, "disagree": 0}, "on_each_pair's_order": {"agree": 0, "disagree": 0, "too_close_to_tell": 1}, "mean_difference": -27.5, "mean_absolute_difference_as_percent_of_the_mean_size": 2.9, "mean_absolute_difference_in_changes_between_members_as_percent_of_their_mean_size": null}, "PBEsol against r²SCAN+rVV10": {"on_each_member's_sign": {"agree": 2, "disagree": 0}, "on_each_pair's_order": {"agree": 0, "disagree": 0, "too_close_to_tell": 1}, "mean_difference": -15.0, "mean_absolute_difference_as_percent_of_the_mean_size": 1.6, "mean_absolute_difference_in_changes_between_members_as_percent_of_their_mean_size": null}}}, {"quantity": "the harmonic wavenumber of the mean scissor of MH₂, after the step, in cm⁻¹", "methods_and_checks": ["Plane-wave PAW DFT on slabs in VASP 6.6.1, with each method's force constants at its own minimum, for the atoms around the named group alone. In the quantity's name, M stands for an added group's central atom, A for one of the face's own atoms other than C, N, O or a chalcogen, and Hal for a halogen. A mean is over r²SCAN+rVV10's modes of that motion, by our code's assignment, whatever their phase or intensity, so neither it nor a highest mode need be where a member's band peaks. The other methods' modes are matched to those. Anharmonicity, which these values lack, lowers a stretch of H by about 4%, or more if it's hydrogen-bonded. Against 27 measured bands of groups on oxides and nitrides, mostly as powders or films, r²SCAN+rVV10's wavenumbers (with anharmonicity for stretches of H, and otherwise harmonic) are a median 1.5% off, or 27 cm⁻¹, with 11 too high. 25 are within 6%, and the worst is 9% off. Of 24 differences of 20 cm⁻¹ or more between like bands, 19 have the right sign, and their median error is 60%. 2 more measured bands couldn't be matched with a calculated one. 1 hadn't finished, and couldn't turn the verdict. That missed our marks, which were a median of 2.5%, nine in ten within 6%, four signs in five, and differences to 50%."], "members": [{"member": "Cl", "note": "Here it's the mean scissor of SiH₂ on Cl and O.", "r²SCAN+rVV10": 986.0, "rev-vdW-DF2": 948.0, "PBEsol": 928.0}, {"member": "NEt₂", "note": "Here it's the mean scissor of SiH₂ on N and O.", "r²SCAN+rVV10": 971.0, "rev-vdW-DF2": 928.0, "PBEsol": 913.0}], "agreement": {"margin": 10.0, "all methods": {"on_each_member's_sign": {"agree": 2, "disagree": 0}, "on_each_pair's_order": {"agree": 1, "disagree": 0}}, "rev-vdW-DF2 against r²SCAN+rVV10": {"on_each_member's_sign": {"agree": 2, "disagree": 0}, "on_each_pair's_order": {"agree": 1, "disagree": 0}, "mean_difference": -40.5, "mean_absolute_difference_as_percent_of_the_mean_size": 4.1, "mean_absolute_difference_in_changes_between_members_as_percent_of_their_mean_size": 33.3}, "PBEsol against r²SCAN+rVV10": {"on_each_member's_sign": {"agree": 2, "disagree": 0}, "on_each_pair's_order": {"agree": 1, "disagree": 0}, "mean_difference": -58.0, "mean_absolute_difference_as_percent_of_the_mean_size": 5.9, "mean_absolute_difference_in_changes_between_members_as_percent_of_their_mean_size": 0.0}}}]}